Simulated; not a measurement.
{"formula": "LaMnNi2", "space_group": "R-3m", "property": "orbital make-up of the electronic states", "method": {"name": "r²SCAN, with Löwdin's projections of the states", "program": "our DFT code", "known_error": "In our tests on 61 crystals, our DFT code and VASP agreed within 0.05 eV on a centre and 1 point on a share nine times in ten, but another choice of orbitals often changes a share by 10 to 60% of itself, and typically moves a centre by 0.1 eV, or by 0.3 for an early metal's d and 0.7 for a metal's p."}, "notes": ["Our DFT code projects the states on free atoms' orbitals, made orthogonal by Löwdin's method, and our own script averages over energy, so counts and shares are approximate.", "A shell's centre is the mean energy of the middle 80% of its filled states, over all its element's atoms, and its marks are the means around their 10% and 90% points. Its count includes its share of the bonds, so a formally empty shell has one too.", "Energies are from the Fermi level, and states are counted down to −12 eV, or −17 for La 5d. A shell may have gaps between its marks, so its centre is a mean and needn't be a level. Weight in a distant band can pull a mark far out, and the centre too.", "Densities of states are of both spins, and are converged to about 5%, except beside narrow peaks and in dips. Those at the Fermi level are averaged over about 0.1 eV, so beside a steep edge they take in its tail.", "The rest of the states lies in shells that aren't named, such as most elements' outer s, or in no orbital, as between the atoms. Most metals' empty p shells aren't projected on, so their neighbours' counts and shares take in part of that weight.", "The d shell of La is wide enough to take in part of the neighbours' states, so its weight in the filled states and at the Fermi level can be too high.", "The f shell of La is empty in the free atom, so its count is mixed in from other states, and its weight in the filled states and at the Fermi level depends much on the projection.", "The remaining notes are on the crystal's structure and ground state.", "r²SCAN can give a metal moments that are too large, or that the real one lacks, and can choose the wrong order."], "caution": "The crystal's structure or ground state is in some doubt; see the notes after the results.", "values": {"filled_shells": {"La 5d": {"electrons_per_atom": 2.4, "centre_eV": -2.24, "lower_mark_eV": -4.6, "upper_mark_eV": -0.4}, "La 4f": {"electrons_per_atom": 0.2, "centre_eV": -1.75, "lower_mark_eV": -3.4, "upper_mark_eV": -0.4}, "Mn 3d": {"electrons_per_atom": 5.5, "centre_eV": -3.05, "lower_mark_eV": -4.2, "upper_mark_eV": -1.2}, "Ni 3d": {"electrons_per_atom": 8.9, "centre_eV": -1.86, "lower_mark_eV": -3.2, "upper_mark_eV": -0.9}}, "states_at_the_fermi_level_per_eV_per_atom": 0.56, "mean_states_per_eV_per_atom_in_ranges_from_the_fermi_level": {"−1.5 to 0 eV": 1.41, "−0.3 to 0 eV": 0.59, "0 to 0.3 eV": 0.58, "0 to 1.5 eV": 0.89}, "shares_at_the_fermi_level_percent": {"Ni 3d": 30, "La 5d": 27, "Mn 3d": 16, "La 4f": 2, "the rest": 23}, "states_at_the_fermi_level_per_eV_per_atom_of_its_element": {"La 5d": 0.62, "La 4f": 0.053, "Mn 3d": 0.37, "Ni 3d": 0.34}}, "structure": {"cell": {"a": 4.192, "c": 14.534}, "sites": [["La", "3a", 0, 0, 0], ["Mn", "3b", 0, 0, 0.5], ["Ni", "6c", 0, 0, 0.1957]], "relaxed_in": "r²SCAN", "starting_structure": "a calculated one from the Alexandria database"}, "ground_state": {"method": "r²SCAN", "program": "our DFT code", "energy_above_hull_meV_per_atom": 28, "magnetic_order": "antiferromagnetic"}, "notes_on_the_results": {"notes": ["Within 1.5 eV of the Fermi level the density of states, per eV and atom and averaged over about 0.1 eV, is highest (2.62) at −1.10 eV. It stays above half of that from −2.78 to −0.88 eV, which reaches beyond those 1.5 eV. Within 1.5 eV of the Fermi level it is lowest (0.55) at −0.10 eV.", "The remaining notes are on the crystal's structure and ground state.", "In its magnetic order, a distortion strains the crystal by up to 0.8% and shifts atoms by up to 0.02 Å, which is averaged out in the structure that is given."]}, "run_times": {"this_property": ["Our DFT code, r²SCAN single point with density of states (8 atoms, 405 k-points, 2,890-point k-mesh for the density of states, spin-polarised): 49 s on 16 vCPUs (AMD EPYC)."]}}